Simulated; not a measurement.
{"material": "YAs on 3C-SiC(001)", "family": "contacts to silicon carbide", "design": {"semiconductor": "3C-SiC", "face": "(001)", "contact": "YAs"}, "name": "YAs on 3C-SiC(001)", "semiconductor": "3C-SiC", "semiconductor_face": "(001)", "contact": "YAs", "contact_structure": "rock salt", "contact_space_group": "Fm-3m", "spin": "none, so any magnetic order is left out", "terminating_element": null, "segregated_element": null, "method": "Periodic cells of alternating semiconductor and contact, each with two interfaces and its own orientation of the contact, which takes the strain. The learned potential PET-MAD chose each cell's endings and arrangement. Our DFT code then relaxed all but the semiconductor's middle in r²SCAN (PAW, 480 eV). A barrier joins r²SCAN's Fermi level to the bulk's HSE06 band edges through the electrostatic potential in that middle, with spin–orbit coupling in the valence edge. It and the interface energy are means of the cell's two interfaces. The interface energy is against the bulk semiconductor and the strained contact, whose strain energy is the learned potential's, at the chemical potentials given, which are in the middle of any range that is left free, and against the pure element for any added atoms. That with no reservoir has each cell at the potentials that favour it least, of those that the two crystals allow. A relaxation has settled once its forces are under 0.12 eV/Å and the next step promises under 0.03 eV, or once they are under 0.35 eV/Å and two steps have gained under 0.03 eV.", "check_against_measurements": {"summary": "This method failed its comparison with measurements on such contacts. Against 8 published barriers of cleanly laid or reacted contacts on bare 6H-SiC, it was 0.39 eV off (root mean square), and 0.18 eV too high on average. Seven more, on oxygen-covered 3C-SiC, were 0.71 eV too low. Over all 15, the difference between two contacts was 0.51 eV off, which is worse than the 0.41 eV of predicting none, and had the right sign in only 12 of 23 pairs that differ by 0.2 eV or more. Most compounds, and interface energies, are unchecked. The calculated gaps are 0.11 to 0.14 eV under the measured ones in Hara's thesis (Kyoto University). So these values are this method's, and aren't known to be a real contact's.", "properties": {}}, "notes": ["with one cell, the barrier is that of the arrangement found, and another search could give a different one", "arsenic's chemical potential is against its layers as r²SCAN relaxed them, which lie much further apart than in grey arsenic", "every interface is clean and at 0 K; the search lets the outer 3 to 4 Å of each crystal mix, which for a reactive metal can take up most or all of the contact, as that may be only 11 Å thick", "the search is short and can miss the lowest arrangement, and the barriers have no image lowering or band bending", "the k-mesh is shifted to leave out the zone's centre, so states at a band's very edge aren't sampled; a negative barrier means that the Fermi level lies in the band, and its size is rough", "VASP supplied the band edges' small steps from the k-mesh to the true extrema, and the spin–orbit shift"], "caution": "Some of these results are doubtful; see the notes after them.", "electron_barrier_eV": 0.99, "hole_barrier_eV": 1.24, "hse06_band_gap_eV": 2.22, "interface_energy_J_per_m2": 2.2, "interface_energy_with_no_reservoir_J_per_m2": 2.45, "values_are": "means over the cells", "cells_without_a_result": 0, "barrier_standard_error_eV": 1.0, "barrier_standard_error_is": "from the difference between a cell's two interfaces", "chemical_potentials_against_the_elements_eV": {"Si": -0.36, "C": -0.36, "Y": -1.83, "As": -1.83}, "cells": [{"contact_face": "(311)", "contact_strains_percent": [5.7, -4.4], "area_angstrom2": 56.9, "formula": "C54As14Si59Y14", "electron_barrier_eV": 0.99, "hole_barrier_eV": 1.24, "interface_energy_J_per_m2": 2.2, "rough_electron_barriers_at_the_semiconductors_upper_and_lower_faces_from_the_field_in_its_middle_eV": [1.99, -0.02], "k_mesh": [4, 4, 1], "largest_force_eV_per_angstrom": 0.078, "relaxation_settled": true, "thickest_mixed_layer_angstrom": 0.0, "contact_atoms": 28, "contact_atoms_over_3.6_angstrom_from_the_semiconductors": 16, "structure_from_the_learned_potential": {"lattice_angstrom": [[3.079, 6.157, 0.0], [-6.157, 6.157, 0.0], [3.356, -0.383, 33.773]], "species": ["Y", "Y", "As", "As", "Y", "Y", "As", "As", "Si", "Si", "Si", "Si", "Si", "Si", "Si", "C", "C", "C", "C", "C", "C", "Si", "Si", "Si", "Si", "Si", "Si", "C", "C", "C", "C", "C", "C", "Si", "Si", "Si", "Si", "Si", "Si", "C", "C", "C", "C", "C", "C", "Si", "Si", "Si", "Si", "Si", "Si", "C", "C", "C", "C", "C", "C", "Si", "Si", "Si", "Si", "Si", "Si", "C", "C", "C", "C", "C", "C", "Si", "Si", "Si", "Si", "Si", "Si", "C", "C", "C", "C", "C", "C", "Si", "Si", "Si", "Si", "Si", "Si", "C", "C", "C", "C", "C", "C", "Si", "Si", "Si", "Si", "Si", "Si", "C", "C", "C", "C", "C", "C", "Si", "Si", "Si", "Si", "Si", "Si", "C", "C", "C", "C", "C", "C", "Si", "Si", "Si", "Si", "Y", "Y", "As", "As", "Y", "Y", "As", "As", "Y", "Y", "As", "As", "Y", "Y", "As", "As", "Y", "Y", "As", "As"], "cartesian_positions_angstrom": [[2.472, 6.752, -14.843], [-0.497, 9.767, -14.784], [-0.226, 6.984, -13.927], [-3.34, 10.081, -13.884], [-0.029, 4.295, -13.127], [-2.873, 7.321, -13.03], [-2.844, 4.6, -12.033], [-0.14, 1.398, -11.934], [-3.314, 11.233, -11.88], [-4.592, 4.63, -10.397], [-4.384, 7.691, -10.416], [-1.328, 7.696, -10.397], [1.156, 7.698, -10.282], [1.181, 4.634, -10.282], [-1.282, 4.618, -10.248], [-4.628, 9.216, -9.303], [-4.585, 6.164, -9.307], [-1.53, 9.266, -9.303], [-1.545, 3.064, -9.241], [-1.519, 6.173, -9.239], [1.489, 6.169, -9.238], [3.078, 6.158, -8.208], [-3.074, 9.251, -8.2], [-3.066, 6.165, -8.171], [-0.0, 3.039, -8.16], [-3.09, 3.109, -8.154], [-0.014, 6.166, -8.103], [-3.076, 10.78, -7.113], [-3.079, 7.712, -7.105], [0.004, 1.516, -7.091], [-3.079, 4.637, -7.08], [0.0, 4.596, -7.076], [-0.008, 7.721, -7.066], [-1.543, 10.783, -5.993], [-4.614, 7.694, -5.994], [1.546, 4.613, -5.993], [-1.537, 1.538, -5.984], [-1.548, 7.709, -5.983], [-1.54, 4.615, -5.98], [-1.538, 3.076, -4.901], [-1.54, 6.162, -4.906], [-1.544, 9.246, -4.903], [-4.618, 6.159, -4.905], [1.542, 3.076, -4.908], [1.539, 6.153, -4.907], [3.079, 6.157, -3.81], [0.0, 3.079, -3.81], [0.0, 6.157, -3.81], [0.0, 9.236, -3.81], [-3.079, 6.157, -3.81], [-3.079, 9.236, -3.81], [0.0, 1.539, -2.721], [0.0, 4.618, -2.721], [0.0, 7.696, -2.721], [-3.079, 4.618, -2.721], [-3.079, 7.696, -2.721], [-3.079, 10.775, -2.721], [-1.539, 10.775, -1.633], [-4.618, 7.696, -1.633], [1.539, 4.618, -1.633], [1.539, 7.696, -1.633], [-1.539, 4.618, -1.633], [-1.539, 7.696, -1.633], [-4.618, 6.157, -0.544], [1.539, 3.079, -0.544], [1.539, 6.157, -0.544], [-1.539, 3.079, -0.544], [-1.539, 6.157, -0.544], [-1.539, 9.236, -0.544], [0.0, 9.236, 0.544], [-3.079, 6.157, 0.544], [-3.079, 9.236, 0.544], [3.079, 6.157, 0.544], [0.0, 3.079, 0.544], [0.0, 6.157, 0.544], [-3.079, 4.618, 1.633], [-3.079, 7.696, 1.633], [-3.079, 10.775, 1.633], [0.0, 1.539, 1.633], [0.0, 4.618, 1.633], [0.0, 7.696, 1.633], [1.539, 7.696, 2.721], [-1.539, 4.618, 2.721], [-1.539, 7.696, 2.721], [-1.539, 10.775, 2.721], [-4.618, 7.696, 2.721], [1.539, 4.618, 2.721], [-1.539, 3.079, 3.81], [-1.539, 6.157, 3.81], [-1.539, 9.236, 3.81], [-4.618, 6.157, 3.81], [1.539, 3.079, 3.81], [1.539, 6.157, 3.81], [3.077, 6.156, 4.904], [-0.001, 3.075, 4.91], [0.004, 6.157, 4.911], [-0.002, 9.235, 4.904], [-3.08, 6.154, 4.91], [-3.075, 9.235, 4.911], [-3.098, 4.61, 5.989], [-0.019, 1.531, 5.989], [0.015, 7.701, 5.989], [-3.064, 10.779, 5.989], [0.005, 4.614, 5.993], [-3.073, 7.692, 5.993], [-4.642, 7.662, 7.07], [-1.563, 4.583, 7.07], [-1.503, 7.722, 7.092], [1.575, 4.643, 7.092], [-1.55, 10.779, 7.14], [1.529, 7.701, 7.14], [-1.542, 6.143, 8.152], [1.536, 3.065, 8.152], [-1.545, 9.225, 8.169], [1.533, 6.146, 8.169], [-4.604, 6.169, 8.172], [-1.526, 3.09, 8.172], [-3.059, 8.904, 9.122], [0.019, 5.826, 9.123], [-3.089, 6.431, 9.208], [-0.011, 3.353, 9.208], [-3.083, 3.474, 9.984], [-0.005, 0.394, 9.983], [0.15, 6.943, 11.189], [-2.931, 10.018, 11.187], [-2.645, 7.143, 12.038], [0.428, 4.071, 12.038], [-5.398, 7.414, 12.855], [-2.316, 4.337, 12.865], [-2.0, 10.796, 13.74], [1.08, 7.72, 13.751], [-1.724, 8.007, 14.639], [1.35, 4.928, 14.632], [-4.531, 8.283, 15.46], [-1.442, 5.209, 15.497], [-4.236, 5.485, 16.366], [-1.159, 2.43, 16.402], [2.2, 5.79, 17.235], [-0.877, 8.846, 17.224], [-3.655, 9.136, 18.114], [-0.594, 6.069, 18.202]]}, "structure_relaxed_in_r2scan": {"lattice_angstrom": [[3.079, 6.157, 0.0], [-6.157, 6.157, 0.0], [3.343, -0.392, 33.794]], "species": ["Y", "Y", "As", "As", "Y", "Y", "As", "As", "Si", "Si", "Si", "Si", "Si", "Si", "Si", "C", "C", "C", "C", "C", "C", "Si", "Si", "Si", "Si", "Si", "Si", "C", "C", "C", "C", "C", "C", "Si", "Si", "Si", "Si", "Si", "Si", "C", "C", "C", "C", "C", "C", "Si", "Si", "Si", "Si", "Si", "Si", "C", "C", "C", "C", "C", "C", "Si", "Si", "Si", "Si", "Si", "Si", "C", "C", "C", "C", "C", "C", "Si", "Si", "Si", "Si", "Si", "Si", "C", "C", "C", "C", "C", "C", "Si", "Si", "Si", "Si", "Si", "Si", "C", "C", "C", "C", "C", "C", "Si", "Si", "Si", "Si", "Si", "Si", "C", "C", "C", "C", "C", "C", "Si", "Si", "Si", "Si", "Si", "Si", "C", "C", "C", "C", "C", "C", "Si", "Si", "Si", "Si", "Y", "Y", "As", "As", "Y", "Y", "As", "As", "Y", "Y", "As", "As", "Y", "Y", "As", "As", "Y", "Y", "As", "As"], "cartesian_positions_angstrom": [[2.457, 6.765, -14.906], [-0.509, 9.791, -14.861], [-0.229, 6.984, -13.944], [-3.354, 10.094, -13.881], [-0.041, 4.316, -13.149], [-2.842, 7.356, -12.948], [-2.85, 4.56, -12.045], [-0.231, 1.38, -11.943], [-3.305, 11.242, -11.879], [-4.588, 4.624, -10.376], [-4.435, 7.674, -10.443], [-1.297, 7.693, -10.428], [1.158, 7.695, -10.259], [1.2, 4.635, -10.264], [-1.299, 4.617, -10.246], [-4.633, 9.21, -9.309], [-4.596, 6.158, -9.299], [-1.524, 9.255, -9.299], [-1.537, 3.071, -9.23], [-1.51, 6.17, -9.241], [1.494, 6.16, -9.217], [3.081, 6.148, -8.197], [-3.072, 9.244, -8.212], [-3.062, 6.164, -8.184], [0.004, 3.034, -8.156], [-3.091, 3.112, -8.155], [-0.019, 6.161, -8.099], [-3.078, 10.77, -7.109], [-3.078, 7.709, -7.112], [0.004, 1.513, -7.088], [-3.077, 4.638, -7.079], [0.003, 4.593, -7.072], [-0.009, 7.72, -7.069], [-1.543, 10.78, -5.993], [-4.611, 7.692, -5.996], [1.546, 4.609, -5.991], [-1.539, 1.538, -5.983], [-1.549, 7.708, -5.986], [-1.539, 4.615, -5.98], [-1.539, 3.076, -4.905], [-1.54, 6.161, -4.91], [-1.543, 9.242, -4.908], [-4.617, 6.158, -4.911], [1.543, 3.072, -4.911], [1.54, 6.153, -4.911], [3.079, 6.157, -3.81], [0.0, 3.079, -3.81], [0.0, 6.157, -3.81], [0.0, 9.236, -3.81], [-3.079, 6.157, -3.81], [-3.079, 9.236, -3.81], [0.0, 1.539, -2.721], [0.0, 4.618, -2.721], [0.0, 7.696, -2.721], [-3.079, 4.618, -2.721], [-3.079, 7.696, -2.721], [-3.079, 10.775, -2.721], [-1.539, 10.775, -1.633], [-4.618, 7.696, -1.633], [1.539, 4.618, -1.633], [1.539, 7.696, -1.633], [-1.539, 4.618, -1.633], [-1.539, 7.696, -1.633], [-4.618, 6.157, -0.544], [1.539, 3.079, -0.544], [1.539, 6.157, -0.544], [-1.539, 3.079, -0.544], [-1.539, 6.157, -0.544], [-1.539, 9.236, -0.544], [0.0, 9.236, 0.544], [-3.079, 6.157, 0.544], [-3.079, 9.236, 0.544], [3.079, 6.157, 0.544], [0.0, 3.079, 0.544], [0.0, 6.157, 0.544], [-3.079, 4.618, 1.633], [-3.079, 7.696, 1.633], [-3.079, 10.775, 1.633], [0.0, 1.539, 1.633], [0.0, 4.618, 1.633], [0.0, 7.696, 1.633], [1.539, 7.696, 2.721], [-1.539, 4.618, 2.721], [-1.539, 7.696, 2.721], [-1.539, 10.775, 2.721], [-4.618, 7.696, 2.721], [1.539, 4.618, 2.721], [-1.539, 3.079, 3.81], [-1.539, 6.157, 3.81], [-1.539, 9.236, 3.81], [-4.618, 6.157, 3.81], [1.539, 3.079, 3.81], [1.539, 6.157, 3.81], [3.078, 6.159, 4.905], [-0.002, 3.077, 4.908], [0.005, 6.157, 4.909], [-0.001, 9.237, 4.905], [-3.081, 6.156, 4.908], [-3.074, 9.235, 4.908], [-3.097, 4.614, 5.986], [-0.019, 1.535, 5.986], [0.017, 7.701, 5.984], [-3.062, 10.78, 5.984], [0.007, 4.616, 5.99], [-3.072, 7.694, 5.99], [-4.645, 7.664, 7.061], [-1.566, 4.585, 7.062], [-1.5, 7.717, 7.077], [1.579, 4.638, 7.077], [-1.547, 10.78, 7.133], [1.531, 7.702, 7.134], [-1.538, 6.146, 8.155], [1.541, 3.067, 8.155], [-1.55, 9.217, 8.162], [1.527, 6.139, 8.163], [-4.614, 6.175, 8.17], [-1.534, 3.096, 8.173], [-3.062, 8.926, 9.113], [0.015, 5.849, 9.115], [-3.088, 6.419, 9.205], [-0.007, 3.341, 9.206], [-3.069, 3.463, 9.96], [0.013, 0.381, 9.959], [0.127, 6.982, 11.171], [-2.954, 10.054, 11.169], [-2.668, 7.197, 11.986], [0.409, 4.125, 11.992], [-5.416, 7.439, 12.848], [-2.331, 4.363, 12.859], [-2.014, 10.827, 13.71], [1.067, 7.747, 13.714], [-1.744, 8.013, 14.633], [1.333, 4.938, 14.636], [-4.55, 8.303, 15.425], [-1.464, 5.224, 15.459], [-4.252, 5.486, 16.367], [-1.181, 2.434, 16.405], [2.179, 5.799, 17.212], [-0.902, 8.846, 17.17], [-3.668, 9.139, 18.132], [-0.606, 6.084, 18.245]]}}], "notes_on_the_results": {"notes": ["at electron barriers under 0.02 eV the Fermi level is inside r²SCAN's own conduction band, whose electrons may hold the barrier up", "at hole barriers under 0.49 eV the Fermi level is inside r²SCAN's own valence band, whose holes may hold the barrier up", "the search could add or remove atoms at the chemical potentials given, as if from a reservoir, and the interface energy includes what that gained; had the two crystals been their only source, with pure elements left over, the same cells would give 2.45 J/m², or less if those elements reacted in turn"]}, "run_times": ["structure search with the learned potential PET-MAD, 2 runs (96 to 141 atoms): 484 to 622 s each on 16 vCPUs (AMD EPYC).", "r²SCAN relaxation in our DFT code (141 atoms): 231 s on 16 vCPUs (AMD EPYC).", "r²SCAN single point in our DFT code (141 atoms): 334 s on 16 vCPUs (AMD EPYC)."]}